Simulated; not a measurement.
{"formula": "SrRh6SiP3", "space_group": "P-6m2", "property": "optical response and colour of a metal", "method": {"name": "r²SCAN", "program": "dft", "known_error": "In our tests on 21 metals, its reflectance near 633 nm missed the measured one by 4 percentage points in the median, but by 19 to 28 in copper, TiN and AuAl₂, and in an earlier test by 38 in VN."}, "notes": ["The spectrum is that of independent particles, without local fields or spin–orbit coupling. The free electrons' damping isn't calculated, but taken as 0.1 eV. The transitions between bands are smeared by 0.1 eV, and their lifetimes, which would smooth peaks and dips, are left out.", "A reflectance is a flat surface's at normal incidence, and the colour is that of its mirror reflection in daylight. They and ε are means over polarisations. The film is free-standing and has that mean ε, and the sunlight is AM1.5G. The sphere is far smaller than the wavelength, and a value for a range is a mean over photon energy.", "The lowest plasmon is taken as the first energy at which ε₁ rises through zero with an ε₂ under 2, or under 5 if that zero is sharp. The strongest peak of energy loss can lie far higher. Over 8 eV ε₁ often grazes zero, so the plasmon can be many eV wide, and another zero could have counted. Its energy hasn't been tested against measurement."], "values": {"unscreened_plasma_energy_of_free_electrons_eV": 3.25, "least_unscreened_plasma_energy_over_polarisations_eV": 3.16, "polarisation_of_plasmon_and_onset": "none, as they are those of the mean ε", "lowest_plasmon_eV": 18.58, "interband_onset_eV": null, "reflectance_percent": {"450 nm": 54, "550 nm": 50, "633 nm": 53, "650 nm": 53}, "permittivity_at_633_nm": {"ε1": 4.9, "ε2": 22}, "interband_ε2": {"0.5 eV": 53, "0.75 eV": 30, "1 eV": 25, "1.25 eV": 18, "1.5 eV": 22, "2 eV": 21, "3 eV": 15, "5 eV": 8.4}, "colour_CIELAB": {"L*": 77, "a*": 2, "b*": -2, "C*": 2}, "sunlight_absorbed_by_an_opaque_piece_percent": 47, "daylight_through_a_10_nm_film_percent": 22, "width_of_hyperbolic_range_eV": 0.0, "absorption_of_a_small_sphere_in_water_um2_per_um3": {"400 to 700 nm": 13, "700 to 1350 nm": 5.2}, "mean_interband_ε2_from_800_to_2500_nm": 27}, "structure": {"cell": {"a": 7.029, "c": 3.718}, "sites": [["Sr", "1a", 0, 0, 0], ["Rh", "3j", 0.5355, 0.4645, 0], ["Rh", "3k", 0.2004, 0.7996, 0.5], ["Si", "1c", "1/3", "2/3", 0], ["P", "3k", 0.8074, 0.1926, 0.5]], "relaxed_in": "r²SCAN", "starting_structure": "a calculated one from the Open Quantum Materials Database"}, "ground_state": {"method": "r²SCAN", "program": "dft", "energy_above_hull_meV_per_atom": 38, "magnetic_order": "none"}, "notes_on_the_results": {"notes": ["The free electrons' plasma energy is 3.25 eV (3.3 across c and 3.2 along c). The mean ε₁ first rises through zero at 1.08 eV, but with an ε₂ of 21 that is too damped to count as a plasmon. The lowest zero that is sharp, or has little loss, is the plasmon at 18.58 eV.", "Up to 8 eV, the mean ε₂ of the transitions between bands has a local peak of 24 at 1.8 eV. It is already over 1 at 0.3 eV, the lowest energy that is looked at, so no onset is given. A clear window, in which it stays under 1 just above the plasmon, is looked for only where the plasmon lies under 5 eV.", "At 633 nm, depending on the polarisation, it reflects 54% across c and 50% along c, a contrast of 4 points.", "The absorption of a small sphere of it in water has no strong, clear peak between 0.5 and 5 eV, but rises to 55 μm² per μm³ by 5 eV. The sphere's plasmon needs ε₁ near −3.5 and a small ε₂.", "From 3.17 eV to 4.27 eV, ε₁ is negative for one polarisation and positive for another, and that is the widest of several such stretches. But to count as hyperbolic it has to be larger in size than ε₂ in both, and no such range is 0.05 eV wide. Within that stretch it comes nearest at 3.87 eV, where ε is −1.1 + 9.8i across c and 1.3 + 12i along c."]}, "run_times": {"this_property": ["r²SCAN single point with independent-particle optics (11 atoms, 432 k-points, 153 bands, k·p interpolation between the k-points): 2.1 min on 4 vCPUs (AMD EPYC)."]}}